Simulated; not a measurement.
{"formula": "Bi3In5S12", "space_group": "C2/m", "property": "point defect", "of": {"defect": "Mg on In's site", "site": ["In", "2c", 0, 0, 0.5]}, "method": {"name": "r²SCAN supercell at one k-point, searched from several starting structures in PBEsol, corrected for its size, and set against HSE06's band edges", "program": "VASP 6.6.1, with our DFT code for the band edges and the permittivity, and pydefect 0.10.1 for the correction", "known_error": "Twenty-four acceptors' levels were 0.26 eV from measured ones on average, and mostly too deep; formation energies were 0.5 eV off for Schottky and Frenkel pairs, nearly all in halides, and a like calculation of neutral oxygen vacancies was 0.8 eV off."}, "notes": ["The remaining notes are on the crystal's structure and ground state.", "With spin–orbit coupling a gap in r²SCAN is usually too narrow, so it needn't be nearer the real one than the gap without."], "caution": "Some of these results are doubtful; see the notes after them.", "structure": {"cell": {"a": 33.42, "b": 3.893, "c": 14.465, "beta": 90.37}, "sites": [["Bi", "4i", 0.1344, 0, 0.4855], ["Bi", "4i", 0.3228, 0, 0.7698], ["Bi", "4i", 0.447, 0, 0.2903], ["In", "2a", 0, 0, 0], ["In", "2c", 0, 0, 0.5], ["In", "4i", 0.0699, 0, 0.22], ["In", "4i", 0.2179, 0, 0.9161], ["In", "4i", 0.3264, 0, 0.2799], ["In", "4i", 0.4022, 0, 0.0058], ["S", "4i", 0.0057, 0, 0.3186], ["S", "4i", 0.0621, 0, 0.9013], ["S", "4i", 0.1144, 0, 0.6816], ["S", "4i", 0.1251, 0, 0.1028], ["S", "4i", 0.1931, 0, 0.3483], ["S", "4i", 0.2217, 0, 0.7372], ["S", "4i", 0.2277, 0, 0.0902], ["S", "4i", 0.3185, 0, 0.459], ["S", "4i", 0.3376, 0, 0.1016], ["S", "4i", 0.397, 0, 0.6897], ["S", "4i", 0.4473, 0, 0.473], ["S", "4i", 0.4661, 0, 0.8947]], "relaxed_in": "r²SCAN", "starting_structure": "a calculated one from the Materials Project"}, "values": {"host_band_gap_eV": 2.09, "stable_charges": [1, -1], "transition_levels": [{"charges": "+1/-1", "above_valence_band_eV": 0.12, "below_conduction_band_eV": 1.98}], "formation_energy_with_fermi_level_at_valence_band_top_eV": {"+1": 0.95, "-1": 1.18}, "formation_energy_with_fermi_level_in_mid_gap_eV": 0.14, "growth_for_these_energies": {"favours_the_defect": "most", "chemical_potentials_from_elements_at_0_K_eV": {"Mg": -3.49, "In": -1.92}, "in_equilibrium_with": ["the phases into which the crystal would decompose, in its place", "elemental S", "solid In₂S₃ from the Materials Project", "solid MgIn₂S₄ from the Materials Project"]}}, "ground_state": {"method": "r²SCAN", "program": "our DFT code", "energy_above_hull_meV_per_atom": 10, "magnetic_order": "none"}, "notes_on_the_results": {"notes": ["Charges from +1 to −1 were calculated, in a supercell of 120 atoms whose images lie 11.7 Å apart. There, at one mean-value k-point, away from Γ, VASP relaxed eleven defect structures with PBEsol, and then, with r²SCAN, the best at each charge that the defect held. A relaxation stops, often at its first step in the second functional, once it is predicted to gain under 4 meV more in the first or 8 meV in the second, and that gain is counted. One that runs out of steps may have up to 50 meV left. The size correction (after Kumagai and Oba) uses a static permittivity of 28 to 63 by axis. Of three sites it is on the one that is lowest at a charge of −1, by 0.11 and 0.22 eV in PBEsol. Its other charges were started only there, and on another site its levels may differ. Of the ten sites that In has, only three were calculated.", "Aligned by the mean electrostatic potential, HSE06's valence-band top lies 0.33 eV below r²SCAN's, and its conduction-band bottom 0.12 eV above r²SCAN's, whose gap is 1.65 eV with the supercell's settings. These values leave out spin–orbit coupling, which narrows the ground state's gap by 0.12 eV. Unless it is said below, a deep level stays put while those edges move, so its depth changes by that edge's shift.", "The level (+1/−1) takes more than one electron at once (negative U), and there the charge 0 lies 0.11 eV higher by a hydrogen-like estimate.", "At a charge of −1, it has 6 S at 2.58 to 2.65 Å, where In had 6 S at 2.65 Å. At a charge of +1, it has 6 S at 2.45 to 2.71 Å, where In had 6 S at 2.65 Å, and lies 0.4 Å off the site, and one S atom has moved 0.9 Å off its site, and two S have formed a bond of 2.12 Å.", "These energies put the crystal 10 meV per atom above its competing phases of other formulas, which is within the functional's error, so it is taken as level with them, which narrows the chemical potentials' range or fixes them.", "With the Fermi level less than 0.91 eV below the conduction-band bottom its energy is below zero, so it would form until it had pushed the Fermi level back.", "The level (+1/−1) lies inside r²SCAN's own valence band, and would leave the gap if it moved with that edge to HSE06's. This Mg has no valence electron left to give once the defect's charge is −1, so at +1 the further holes are on the host's atoms. Only the nearest neighbours are listed, so longer bonds may be left out.", "The remaining notes are on the crystal's structure and ground state.", "The crystal's relaxation began in space group P1 with 40 atoms in the primitive cell, and ended within 0.03 Å of the higher symmetry of space group C2/m.", "The ground state's band edges weren't searched for again with spin–orbit coupling, so its gap with that may be too wide.", "Spin–orbit coupling narrows the gap in r²SCAN little, if at all. In our tests on such compounds of Pb, Bi or Po, that gap was typically 20 to 30% narrower than HSE06's, which may itself be too wide."]}, "run_times": {"this_property": ["Our DFT code, r²SCAN single point, 2 runs (40 atoms): 12 s (10 k-points) and 76 s (48 k-points) on 16 vCPUs (Intel Xeon).", "Our DFT code, HSE06 single point with band energies (40 atoms, 6 k-points, bands at 4 k-points): 5.5 min on 32 vCPUs (Intel Xeon).", "Our DFT code, r²SCAN single point with band energies (40 atoms, 20 k-points, bands at 4 k-points): 17 s on 16 vCPUs (AMD EPYC).", "Our DFT code, r²SCAN DFPT Γ-point phonons, permittivity and Born charges with their ground state (40 atoms, 20 k-points, further k-points of its own for the field's response): 21 min on 16 vCPUs (Intel Xeon).", "Our DFT code, r²SCAN DFPT Γ-point phonons with their ground state (40 atoms, 64 k-points): 74 min on 16 vCPUs (Intel Xeon).", "pydefect, finite-size charge corrections, 13 runs: 3 to 6 s each on 4 vCPUs (AMD EPYC), summing to 48 s.", "Its runs, timed or not, include those on the perfect crystal, and any on an element, but not those behind its hull of competing phases."]}}